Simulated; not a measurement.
{"formula": "Pb2(VO)3(SeO3)5", "space_group": "Pnma", "property": "a calculation that gave no result", "of": "relaxed structure and ground state", "method": {"name": "AM05", "program": "VASP 6.6.1", "in_general": "The crystal is relaxed with density functional theory in VASP, a plane-wave PAW code, using AM05, a GGA functional, with spin. DFT starts from a learned potential's guess (PET-MAD or PET-OMat) where that lies near the starting structure, and from the starting structure too where the guess goes far. A few collinear magnetic orders are tried wherever a moment survives, and the relaxation keeps the starting symmetry unless such an order lowers it. All this is at 0 K, for perfectly ordered crystals, without zero-point energy, spin–orbit coupling, a Hubbard U or long-range dispersion forces. VASP gives the energies, forces and stresses, and our own optimiser moves the atoms and the cell, with the stress corrected for the finite cutoff."}, "notes": ["Its times may leave out other runs that it had begun."], "structure": {"relaxed_in": null, "starting_structure": "a measured one from the Crystallography Open Database", "before_relaxation": {"space_group": "Pnma", "cell": {"a": 17.013, "b": 10.71, "c": 9.059}, "sites": [["Pb", "4c", 0.1918, 0.25, 0.1327], ["Pb", "4c", 0.2823, 0.25, 0.644], ["V", "4c", 0.4787, 0.25, 0.5202], ["V", "8d", 0.1573, 0.5075, 0.4729], ["Se", "4c", 0.0622, 0.25, 0.6052], ["Se", "8d", 0.0455, 0.0188, 0.1835], ["Se", "8d", 0.1869, 0.519, 0.8268], ["O", "4c", 0.0421, 0.25, 0.7823], ["O", "4c", 0.4294, 0.25, 0.3704], ["O", "8d", 0.058, 0.1164, 0.0352], ["O", "8d", 0.0869, 0.605, 0.4687], ["O", "8d", 0.0887, 0.6137, 0.1181], ["O", "8d", 0.1191, 0.0821, 0.2867], ["O", "8d", 0.1292, 0.1309, 0.6037], ["O", "8d", 0.2156, 0.5633, 0.6531], ["O", "8d", 0.2422, 0.6227, 0.9207], ["O", "8d", 0.2488, 0.6019, 0.3646]]}}, "notes_on_the_results": {"notes": ["It was stopped before it finished."]}, "run_times": {"this_calculation": ["The learned potential PET-OMat, first guess at the structure, which DFT may not use (112 atoms): 21 s on 4 vCPUs (AMD EPYC).", "VASP, AM05 single point, unfinished (112 atoms, 4 k-points, spin-polarised, light settings): 10 h on 32 vCPUs (AMD EPYC).", "Together these used 320 vCPU-hours."]}}